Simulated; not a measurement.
{"material": "amorphous Si₉₃Ba₇ oxynitride with 77% N", "nominal_atomic_percent": {"Ba": 2.92, "N": 44.83, "O": 13.39, "Si": 38.86}, "how_its_cells_were_made": "The learned potential PET-MAD-S 1.6 cooled 6 melts of about 100 atoms (starting temperature 3700 to 4400 K) at 82 to 96 K/ps, with its pressure corrected to DFT's, to 45% of their starting temperature, and then to 300 K in a few ps. VASP, in r²SCAN+rVV10 without spin, then relaxed each glass's atoms and volume at 0 K. Springs kept the hot anions from pairing. So fast a quench leaves more disorder than a real glass has, and the composition may really crystallise or unmix.", "cells": 6, "density": {"method": "The volume that VASP's r²SCAN+rVV10 gave after the learned potential's quench.", "known_error": "It was 4% from the measured density (root mean square) in 45 oxide glasses and dense films.", "g_per_cm3": 3.18}, "thermal_conductivity": {"method": "Calculated by the harmonic theory of Allen and Feldman, in r²SCAN+rVV10 without spin, by our plane-wave PAW DFT code. That relaxed each cell's atoms again at its volume, to 0.003 eV/Å, and found its force constants by perturbation theory, at 500 eV and Γ. They were interpolated to 4×4×4 wavevectors, with the long-ranged forces of the Born charges. A mode's diffusivity sums its couplings to the others by the heat flux, and we gave that sum's delta function a Gaussian's standard deviation of 1.6 to 1.8 meV, which is four spacings of the lower half of the modes. The modes have Bose–Einstein statistics, and the structure is frozen at every temperature. Anharmonicity, the long free paths of sound waves, any electrons' heat and a film's interfaces are left out.", "known_error": "It usually reads low, and it failed its check on films. For about 55 bulk oxide glasses at room temperature, it gave a median 0.8 of the measured value, and 0.65 to 1.1 for eight in ten. About a quarter of those were measured as diffusivities, which we multiplied by our own heat capacities. For 19 oxide and nitride films the median was 0.8 too, but that range was 0.5 to 1.6, and it predicted the changes between one laboratory's films no better than assuming none. In–Zn and In–Ga–Zn oxides read 0.45 to 0.75, and no oxide of Hf or Zr could be checked. Other temperatures are nearly unchecked, and the cold values can be much lower still, as Si₃N₄'s was at 100 K.", "numerical_tests": "In tests on three to fourteen oxide cells each, other k-points, a higher cutoff or HSE06 moved the value at 300 K by under 2%. Twice the atoms moved Al₂O₃'s by 2%, and SiO₂'s by −1 ± 8%. VASP's force constants, with our own sum, agreed within 3% in two cells.", "at_300_k_w_per_m_k": 1.12, "its_standard_error_over_the_cells": 0.01, "by_cell_at_300_k_w_per_m_k": {"1": 1.1, "2": 1.12, "3": 1.08, "4": 1.14, "5": 1.11, "6": 1.15}, "thermal_diffusivity_at_300_k_mm2_per_s": 0.576, "by_temperature_w_per_m_k": {"100 K": 0.407, "150 K": 0.66, "200 K": 0.857, "250 K": 1.01, "300 K": 1.12, "400 K": 1.27, "500 K": 1.37, "600 K": 1.43}}, "minimum_thermal_conductivity": {"method": "Cahill and Pohl's formula, for comparison, with the speeds of sound from Voigt's averages of VASP's r²SCAN+rVV10 elastic constants. For those a learned potential proposed how the ions follow a strain.", "known_error": "For about 75 oxides and nitrides, the value at 300 K was a median 1.0 times the measured one, and 0.7 to 1.6 for eight in ten. Such cells' Young's moduli average about a fifth under the measured ones, so the speeds are probably a tenth low.", "longitudinal_and_transverse_speeds_km_per_s": [8.21, 4.7], "at_300_k_w_per_m_k": 1.4, "at_high_temperature_w_per_m_k": 1.8}, "thermodynamics": {"method": "Our harmonic sums over the same r²SCAN+rVV10 modes of our DFT code, at constant volume.", "known_error": "They weren't checked against measurements. They leave out anharmonicity, expansion, the glass transition and the configurational entropy.", "heat_capacity_j_per_g_k": {"100 K": 0.173, "150 K": 0.302, "200 K": 0.42, "250 K": 0.523, "300 K": 0.61, "400 K": 0.742, "500 K": 0.829, "600 K": 0.887}, "vibrational_entropy_at_300_k_j_per_k_and_mole_of_atoms": 11.8, "zero_point_energy_mev_per_atom": 107.0}, "vibrations": {"method": "Our sums over the same harmonic r²SCAN+rVV10 modes and Allen–Feldman diffusivities of our DFT code, with the cells pooled. A participation ratio is 1 where all atoms share a mode's energy equally.", "known_error": "They weren't checked against measurements. In four cells of various glasses, VASP's wavenumbers agreed within about 5 cm⁻¹ (root mean square). So small a cell describes the lowest band poorly, and overstates a localised mode's participation ratio.", "columns": ["per cent of the modes", "their mean diffusivity in mm²/s", "per cent of the conductivity at 300 K", "their mean participation ratio at Γ", "per cent of the infrared intensity at Γ, by the Born charges of every cell"], "by_wavenumber_per_cm": {"0 to 100": [3.5, 0.7, 7.3, 0.04, 0.4], "100 to 200": [8.1, 0.837, 19.6, 0.42, 0.5], "200 to 300": [11.5, 0.726, 22.4, 0.47, 1.4], "300 to 400": [13.3, 0.657, 21.0, 0.48, 3.4], "400 to 500": [11.7, 0.524, 12.8, 0.47, 5.5], "500 to 600": [7.6, 0.463, 6.2, 0.42, 5.5], "600 to 700": [8.1, 0.353, 4.1, 0.35, 6.1], "700 to 800": [9.1, 0.236, 2.5, 0.31, 15.1], "800 to 900": [8.6, 0.241, 1.8, 0.26, 23.9], "900 to 1000": [6.9, 0.233, 1.1, 0.19, 18.4], "1000 to 1100": [6.1, 0.261, 0.8, 0.17, 11.9], "1100 to 1200": [4.1, 0.204, 0.3, 0.09, 5.3], "1200 to 1300": [1.4, 0.113, 0.0, 0.04, 2.2], "1300 to 1400": [0.1, 0.034, 0.0, 0.02, 0.3]}}, "dielectric_response": {"method": "Perturbation theory in r²SCAN+rVV10 by our DFT code, on a shifted 2×2×2 mesh, with the ions' part from the harmonic modes at Γ. One soft mode can dominate that part in a cell, so these are medians over every cell.", "known_error": "These weren't themselves checked against measurements. In 356 oxide cells both constants were a median 2% above those of a method in VASP, whose static constant erred by about 25% against measured oxides. That one was 1.6 to 1.8 times too high for five of nine films with much La or Zr, and only 0.4 to 0.6 of the four highest measured constants, those of Nb₂O₅, SrTa₂O₆, LaLuO₃ and a bismuth borate.", "electronic_dielectric_constant": 3.66, "static_dielectric_constant": 8.61, "mean_born_charges_e": {"Ba": 2.75, "N": -2.36, "O": -2.01, "Si": 3.2}}, "run_times": ["r²SCAN+rVV10 relaxation, perturbation theory with a field and Allen–Feldman sums in our DFT code, 6 runs (98 to 103 atoms): 272 to 411 s each on 16 vCPUs (AMD EPYC)."]}